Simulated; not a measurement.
{"formula": "Ni2Rh4Sn2B", "space_group": "I4/mmm", "property": "magnetic ground state among collinear orders", "method": {"name": "r²SCAN", "program": "dft", "known_error": "On metals of V to Ni other than oxides and halides in our tests, it told rightly whether a magnet has a net moment or is an antiferromagnet in 82 of 96, made strong magnets' net moments 14% too large on average, and gave moments to 13 of 22 that have no magnetic order. Its competing phases and elements may have used any of our builds. Put on one zero, their energies agreed within 0.13 meV per atom in nine of ten, but about one magnetic run in fifty ended in another state."}, "notes": ["The moments are spins alone, and a site's is that within a sphere whose radius is about 0.4 of its atom's shortest bond.", "The values with spin–orbit coupling rest on a further run, with no atom moved and the spins started along c. All the others leave it out.", "Moments that are too large can reverse the polarisation's sign, as they do in iron.", "In our tests r²SCAN made most magnetic metals' net moments too large, a few by over half. A weak moment can be several times too large, and even a large one may not be real."], "caution": "Some of these results are doubtful; see the notes after them.", "values": {"magnetic_order": "ferromagnetic", "kind_of_order_is_decided_in_this_method": false, "net_moment_μB_per_formula_unit": 0.97, "magnetisation_T": 0.092, "site_moments_μB": {"Ni": 0.34, "Rh": 0.1}, "spin_polarisation_at_fermi_level_percent": -66, "with_spin_orbit": {"sizes_of_spin_moments_μB": {"Ni": 0.33}, "net_spin_moment_μB_per_formula_unit": 0.95}, "without_it_on_the_same_k_points": {"sizes_of_spin_moments_μB": {"Ni": 0.34}, "net_spin_moment_μB_per_formula_unit": 0.98}, "list_of_orders": [{"order": "parallel spins", "energy_meV_per_magnetic_atom": 0}, {"order": "spins opposed in all of the Ni–Ni pairs at 3.67 Å, all at 3.95 Å and all at 4.01 Å (0.5 μB on Ni)", "energy_meV_per_magnetic_atom": 2.8}, {"order": "spins opposed in none of the Ni–Ni pairs at 3.67 Å, all at 3.95 Å and half at 4.01 Å (0.2 μB on Ni)", "energy_meV_per_magnetic_atom": 17.0}, {"order": "spins opposed in none of the Ni–Ni pairs at 3.67 Å, none at 3.95 Å and half at 4.01 Å (0.2 μB on Ni)", "energy_meV_per_magnetic_atom": 17.3}]}, "structure": {"cell": {"a": 5.669, "c": 7.611}, "sites": [["Ni", "4e", 0, 0, 0.2592], ["Rh", "8h", 0.2547, 0.2547, 0], ["Sn", "4d", 0, 0.5, 0.25], ["B", "2a", 0, 0, 0]], "relaxed_in": "r²SCAN", "starting_structure": "a calculated one from the Alexandria database"}, "ground_state": {"method": "r²SCAN", "program": "dft", "energy_above_hull_meV_per_atom": 9}, "notes_on_the_results": {"notes": ["By their coarse meshes of k-points, the list's energies can be several meV off.", "The polarisation is averaged over about 0.1 eV, and is negative since it favours the minority spin.", "The magnetic order is undecided, since the lowest states are too close to rank with confidence. One of them has opposed spins and no net moment, and the values are for another. DFT often gives a metal weak moments that the real one lacks, so this one's may not be real.", "This is the lowest state found from nine collinear starts. The list's distances and energies, per Ni, are from rougher runs with fewer k-points, on the structure relaxed from parallel spins. With the two compared states relaxed and with the full k-points, the best other state lies 1.0 meV per Ni higher. The list leaves out further states, from +17.7 up."]}}